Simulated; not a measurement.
{"formula": "MgCd2ZnSe4", "space_group": "I-4", "property": "point defect", "of": {"defect": "Pr on Cd's site", "site": ["Cd", "2c", 0, 0.5, 0.25]}, "method": {"name": "HSE06 supercell at one k-point, with the atoms held where r²SCAN+rVV10 left them after a search in PBEsol, and corrected for its size, with the 4f electrons of Pr held in the core, as many as Pr³⁺ has", "program": "VASP 6.6.1, with our DFT code for the band gap and the permittivities, and pydefect 0.10.1 for the correction", "known_error": "This sort of defect wasn't checked systematically, but donors' levels deeper than 0.1 eV were 0.3 eV from measured ones on average, and anion vacancies' 0.5 eV; any level at which the 4f shell of Pr gains or loses an electron is missing, and so is any charge that needs one."}, "notes": ["Only the nearest neighbours are listed, so longer bonds may be left out.", "A shallow level's depth isn't the hybrid's own, since the model takes its mass and permittivity from the study in r²SCAN.", "The remaining notes are on the crystal's structure and ground state.", "The gap in r²SCAN+rVV10 is typically 20 to 30% too narrow, by our tests."], "caution": "Some of these results are doubtful; see the notes after them.", "structure": {"cell": {"a": 5.946, "c": 11.843}, "sites": [["Mg", "2a", 0, 0, 0], ["Cd", "2b", 0, 0, 0.5], ["Cd", "2c", 0, 0.5, 0.25], ["Zn", "2d", 0, 0.5, 0.75], ["Se", "8g", 0.2299, 0.2579, 0.8716]], "relaxed_in": "r²SCAN+rVV10", "starting_structure": "a calculated one from the Open Quantum Materials Database"}, "values": {"host_band_gap_eV": 2.23, "stable_charges": [1, 0], "further_charges_may_be_stable": true, "transition_levels": [{"charges": "+1/0", "above_valence_band_eV": 2.2, "below_conduction_band_eV": 0.03, "kind": "shallow donor"}]}, "ground_state": {"method": "r²SCAN+rVV10", "program": "our DFT code", "energy_above_hull_meV_per_atom": 12, "magnetic_order": "none"}, "notes_on_the_results": {"notes": ["Charges from +1 to −1 were calculated, in a supercell of 48 atoms whose images lie 11.1 Å apart. There, at one mean-value k-point, away from Γ, VASP relaxed eight defect structures with PBEsol, and then, with r²SCAN+rVV10, the best at each charge that the defect held. A relaxation stops, often at its first step in the second functional, once it is predicted to gain under 4 meV more in the first or 8 meV in the second, and that gain is counted. One that runs out of steps may have up to 50 meV left. The size correction (after Kumagai and Oba) uses a static permittivity of 8.8. Of two sites it is on the one that is lowest at a charge of +1, by 0.09 eV in PBEsol. Its other charges were started only there, and on another site its levels may differ.", "VASP then ran HSE06 on two of the defect's structures and on the perfect cell, with the atoms held. Those are the states that were stable in r²SCAN or might become so, and the hybrid hasn't tested any other charge. The valence-band top is the perfect cell's highest level, moved by r²SCAN's step from its k-point to the true top, and the gap of 2.2 eV is HSE06's by our DFT code.", "As the Fermi level rises through the gap, the defect's charge goes from +1 to 0. (+1/0) is shallow: no deeper state of its electron was found, and a hydrogen-like model with a calculated band mass of 0.15 free-electron masses binds it by roughly 0.027 eV. No negative state was found to be stable in the gap.", "Counting from the valence-band top, the study from r²SCAN+rVV10's energies, in the same gap, has (+1/0) shallow, about 0.027 eV from the conduction-band bottom by a hydrogen-like model.", "At a charge of +1, it has 4 Se at 2.83 Å, where Cd had 4 Se at 2.65 Å.", "In HSE06 some of the charge is in a band at a charge of 0, so that state is left out.", "The 4f electrons of Pr are held in the core, so any band edge, level or trapping that they would bring is left out. At a charge of −1 the extra electrons spread widely from each of the search's usual starting structures that settled in PBEsol, whose conduction band lies too low. So three distorted starting structures were relaxed again at a k-point where that band lies 0.73 eV higher. The lowest structure that kept those electrons localised gave no such state back at the usual k-point, with its atoms held. A DX centre isn't ruled out.", "These further numbers aren't settled. A state at a charge of 0 isn't counted, since some of the charge is in a band. If it is counted, then by HSE06's own states, at +1 and 0, (+1/0) lies 0.73 eV inside the conduction band. The energy of so spread an electron depends on the cell. At its one k-point, the perfect crystal's lowest empty level lies 1.03 eV above the conduction-band bottom, and the electron gains up to 0.10 eV by exchange with itself."]}, "run_times": {"this_property": ["Our DFT code, r²SCAN single point, 2 runs (8 atoms): 6 s (4×4×4 k-mesh) and 14 s (200 k-points) on 4 vCPUs.", "Our DFT code, r²SCAN single point with band energies, 3 runs (8 atoms): from 11 s (4×4×4 k-mesh, bands at 62 k-points) to 14 s (5×5×5 k-mesh, bands at 4 k-points) on 4 vCPUs, summing to 39 s.", "Our DFT code, HSE06 single point (8 atoms, 4×4×4 k-mesh): 39 s on 16 vCPUs (AMD EPYC).", "Our DFT code, r²SCAN DFPT Γ-point phonons, permittivity and Born charges with their ground state (8 atoms, 75 k-points, further k-points of its own for the field's response): 43 s on 16 vCPUs (AMD EPYC).", "pydefect, finite-size charge corrections, 9 runs: 2 to 3 s each on 4 vCPUs, summing to 21 s.", "Its runs, timed or not, include those on the perfect crystal, and the semilocal search for the defect's structures."]}}